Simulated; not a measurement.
{"material": "amorphous SiO₂/largely crystalline HfO₂ with an oxide layer of 75% Ti and 25% Y", "family": "dipole layers between amorphous silica and largely crystalline hafnia", "design": {"dopant": "Ti", "codopant": "Y", "share": 25}, "added_cations_1e14_per_cm2": {"Ti": 5.44, "Y": 1.81}, "method": "Learned potentials made this structure. NEP89 quenched the two films, and PET-MAD relaxed them, and then, with every mass set to 25 u, melted the middle of the stack at 5000 K, held it at 3200 K for 4.5 ps, cooled it to 1400 K in 9 ps and then to 100 K, and relaxed it. r²SCAN at 500 eV (PAW, Γ point, dipole correction) then relaxed it for up to 12 steps, towards 0.12 eV/Å. Atoms tagged 0 stayed where the potentials put them, and those tagged 2 moved as one body. The undoped stacks' and crystalline oxides' values were calculated beforehand in the DFT code, with the same PAW files. A threshold shift is the vacuum step of a blank, which is the same stack with a layer of HfO₂, less this stack's.", "check_against_measurements": "This method missed its check: for six elements, differences between mean shifts were 0.32 V off, where 0.25 was allowed and predicting no change gives 0.44. That supports a large change's direction, and not its size. The other quantities are unchecked. Measured with Ti alone, in other stacks: about +0.25 V for 1 nm of its oxide (Maeng et al., Applied Physics Letters 96, 082905, 2010). Measured with Y alone, in other stacks: −0.14 V for 0.1 nm of its oxide, and −0.22 V for 0.7 nm (Zheng et al., IEEE Transactions on Electron Devices, 2022).", "limits": "There is no silicon channel, gate metal or fixed charge, and the layer was put at the interface by hand. The potentials have no explicit long-range electrostatics. PET-MAD's energies favour large dipoles more than r²SCAN's do, so it probably exaggerates differences between layers. The slab's free faces can set its gap. The melt's height is fixed by an assumed volume for each oxide, which the added thickness mostly repeats.", "note": "This is one small glass. Its step scatters from glass to glass by 0.6 to 1.2 V, depending on the layer, so only the mean of many is a prediction. A state's shares are as the DFT code divides it among the atoms, and another division would give other shares.", "zero_of_the_shifts": "The blank only adds HfO₂ to HfO₂, which should shift nothing, yet its vacuum step lies 0.26 ± 0.05 V from that of the stack with no layer, for an unknown cause. So the zero of these shifts is unsure by about that much, and those from the blank were mostly more negative than the measured ones. This layer's mean shift is negative from the blank and positive from the stack with no layer, so the calculation doesn't show which way it moves a threshold.", "threshold_shift_of_all_cells_V": {"mean": -0.105, "standard_error": 0.063, "cells": 127, "mean_from_the_stack_with_no_layer": 0.158}, "r2SCAN": {"vacuum_step_hafnia_less_silica_eV": -2.498, "slab_gap_eV": 2.751, "highest_filled_state_shares": {"Si": 0.03, "O": 0.94, "Hf": 0.0, "Ti": 0.0, "Y": 0.02}, "lowest_empty_state_shares": {"Si": 0.0, "O": 0.2, "Hf": 0.04, "Ti": 0.76, "Y": 0.0}, "threshold_shift_V": 0.657, "largest_force_left_eV_per_angstrom": 0.052, "dopants": {"Ti": {"effective_coordination_number": 4.36, "oxygen_bond_angstrom": 1.857, "share_of_its_oxygens_on_Si": 0.32, "share_of_its_oxygens_on_Hf": 0.45}, "Y": {"effective_coordination_number": 4.75, "oxygen_bond_angstrom": 2.224, "share_of_its_oxygens_on_Si": 0.4, "share_of_its_oxygens_on_Hf": 0.2}}, "Si_O_Si_bridges": 41, "oxygens_on_one_Si": 14, "O_O_bonds": 0}, "structure_from_the_learned_potentials": {"cell_angstrom": [10.5, 10.5, 29.0], "elements": "Si O O O O Si Si O O O Si O Si O O Si Si O Si Si O O O O O O O Si O O Si O O O O O O O Si O Si Si O O Si O Si O O O O Si O O O O Si O O O Si O O Si O O Si O O Si Si Si O O O O Hf O O Hf Hf O O O O O Hf O O O O O Hf O O O Hf O O O O O O Hf O O Hf Hf Hf O O O O O Hf O O Hf Hf Hf O O Hf O O Hf O O O O Hf Hf O O Hf O Hf O Hf Hf O Hf Hf O Ti O O Y Ti Ti O O O O O Y Ti O Ti O O O O Ti O O O", "tags": "11111010010010001101010101001101001111001001101010010010000111100101101111211121121112111212112221221111212212122111111222222121212211222212222211111111111111111111111", "positions_angstrom": [[8.971, 2.292, 16.352], [6.814, 6.515, 15.995], [2.506, 2.291, 16.061], [1.311, 0.688, 17.865], [3.717, 4.485, 16.385], [1.683, 9.349, 5.881], [9.509, 6.242, 9.49], [3.358, 4.165, 8.477], [4.925, 0.256, 5.639], [9.427, 9.075, 14.991], [9.61, 0.079, 6.066], [5.833, 0.377, 8.106], [4.61, 3.038, 13.042], [0.012, 7.313, 8.758], [5.95, 8.423, 5.31], [5.747, 9.278, 8.376], [7.519, 2.603, 9.831], [0.787, 2.589, 10.823], [7.364, 8.308, 6.154], [7.457, 5.55, 11.117], [2.105, 6.207, 7.725], [10.491, 4.61, 12.223], [8.967, 1.576, 5.888], [8.131, 0.964, 15.969], [4.511, 8.769, 7.43], [5.407, 8.691, 9.849], [7.072, 8.589, 7.737], [4.584, 9.181, 5.836], [5.911, 2.484, 9.686], [1.897, 0.477, 12.298], [1.116, 0.447, 8.186], [4.822, 1.622, 12.165], [8.209, 4.13, 6.578], [3.106, 8.949, 5.158], [4.519, 0.645, 15.286], [1.981, 5.092, 10.481], [7.74, 4.135, 10.32], [7.527, 5.178, 12.681], [8.014, 2.541, 6.81], [8.266, 6.064, 8.478], [8.161, 10.104, 15.082], [0.682, 6.831, 7.353], [0.907, 7.991, 6.275], [9.968, 0.511, 11.975], [4.71, 2.453, 10.761], [1.533, 2.036, 8.171], [8.578, 1.234, 12.5], [8.243, 2.182, 8.382], [10.237, 4.774, 9.571], [2.145, 10.183, 7.193], [6.48, 2.259, 6.402], [0.914, 0.991, 11.176], [10.131, 0.107, 7.623], [10.202, 5.732, 6.697], [0.928, 7.689, 12.286], [7.892, 6.78, 5.984], [8.597, 5.654, 6.928], [3.987, 2.076, 7.211], [8.492, 9.428, 5.746], [8.757, 6.559, 10.873], [1.376, 1.187, 16.267], [3.876, 6.526, 9.393], [7.881, 1.601, 11.072], [5.31, 1.259, 6.843], [0.48, 10.253, 5.187], [3.45, 1.98, 9.874], [3.064, 2.584, 8.41], [1.046, 0.136, 9.781], [3.969, 7.37, 11.807], [2.675, 5.5, 9.044], [4.836, 7.25, 10.464], [0.631, 4.204, 10.811], [0.225, 2.744, 19.988], [2.608, 8.55, 13.936], [2.031, 9.294, 22.028], [9.157, 8.119, 18.006], [7.334, 9.433, 18.528], [0.237, 7.967, 20.004], [9.03, 9.294, 22.027], [4.56, 2.55, 15.757], [2.099, 7.009, 19.791], [3.781, 8.967, 23.841], [5.73, 8.042, 18.131], [2.127, 8.69, 18.505], [0.327, 0.184, 20.196], [2.027, 1.321, 21.826], [0.411, 4.287, 18.377], [0.213, 5.45, 20.125], [3.862, 5.492, 20.19], [5.53, 4.042, 22.027], [7.269, 2.705, 19.49], [9.031, 4.045, 22.03], [5.697, 6.695, 19.745], [7.397, 7.994, 19.958], [3.78, 1.274, 23.781], [0.279, 6.527, 23.791], [3.782, 10.406, 22.31], [5.311, 2.786, 17.731], [7.281, 6.525, 23.786], [2.031, 4.045, 22.025], [9.367, 2.729, 17.93], [7.263, 0.229, 20.178], [9.023, 0.122, 18.344], [5.493, 1.553, 19.605], [0.283, 3.716, 23.84], [2.095, 5.69, 18.352], [5.53, 7.821, 23.417], [0.279, 10.408, 22.311], [7.284, 4.159, 18.054], [7.279, 3.716, 23.842], [3.875, 2.722, 19.929], [0.28, 8.969, 23.84], [9.028, 1.322, 21.83], [3.632, 0.169, 19.938], [3.761, 4.293, 18.488], [9.442, 5.402, 14.707], [5.625, 5.306, 18.263], [9.055, 1.602, 19.728], [9.055, 6.739, 19.706], [9.03, 7.822, 23.417], [9.032, 6.573, 21.832], [3.782, 6.525, 23.789], [5.53, 2.57, 23.416], [5.528, 1.32, 21.83], [0.28, 1.275, 23.783], [1.986, 1.659, 19.717], [7.278, 8.967, 23.841], [7.901, 0.105, 13.522], [5.528, 6.568, 21.833], [2.238, 5.743, 14.145], [9.03, 2.57, 23.416], [2.029, 7.822, 23.42], [10.455, 1.873, 15.777], [7.368, 5.418, 20.14], [0.281, 5.16, 22.317], [5.531, 9.292, 22.024], [3.781, 5.159, 22.315], [7.281, 1.274, 23.787], [0.232, 9.438, 18.605], [7.281, 5.157, 22.315], [2.029, 6.573, 21.836], [2.03, 2.57, 23.412], [7.282, 10.408, 22.313], [3.78, 3.716, 23.84], [2.456, 7.078, 12.847], [3.282, 3.217, 13.961], [7.191, 9.213, 16.155], [8.877, 6.947, 16.002], [4.02, 9.231, 18.587], [2.234, 4.353, 15.278], [4.596, 3.891, 11.614], [6.136, 6.314, 10.688], [5.119, 8.494, 14.551], [0.804, 4.512, 16.398], [5.71, 3.123, 14.226], [0.712, 9.542, 13.443], [9.047, 4.42, 13.337], [8.972, 5.448, 18.034], [5.758, 7.937, 16.096], [8.857, 2.55, 13.392], [7.862, 3.486, 16.223], [3.92, 8.784, 16.719], [1.709, 10.361, 15.409], [3.661, 9.577, 15.084], [3.997, 7.968, 19.931], [5.544, 0.012, 18.295], [2.066, 3.154, 18.383]]}, "structure_after_r2SCAN": {"cell_angstrom": [10.5, 10.5, 29.0], "elements": "Si O O O O Si Si O O O Si O Si O O Si Si O Si Si O O O O O O O Si O O Si O O O O O O O Si O Si Si O O Si O Si O O O O Si O O O O Si O O O Si O O Si O O Si O O Si Si Si O O O O Hf O O Hf Hf O O O O O Hf O O O O O Hf O O O Hf O O O O O O Hf O O Hf Hf Hf O O O O O Hf O O Hf Hf Hf O O Hf O O Hf O O O O Hf Hf O O Hf O Hf O Hf Hf O Hf Hf O Ti O O Y Ti Ti O O O O O Y Ti O Ti O O O O Ti O O O", "tags": "11111010010010001101010101001101001111001001101010010010000111100101101111211121121112111212112221221111212212122111111222222121212211222212222211111111111111111111111", "positions_angstrom": [[9.551, 2.484, 16.317], [7.384, 6.71, 16.023], [3.094, 2.474, 16.158], [1.884, 0.917, 17.878], [4.286, 4.685, 16.352], [1.683, 9.349, 5.881], [9.512, 6.243, 9.47], [3.358, 4.165, 8.477], [4.925, 0.256, 5.639], [9.896, 9.334, 14.986], [9.61, 0.079, 6.066], [5.833, 0.377, 8.106], [4.886, 3.101, 12.984], [0.012, 7.313, 8.758], [5.95, 8.423, 5.31], [5.747, 9.278, 8.376], [7.605, 2.605, 9.858], [0.82, 2.645, 10.778], [7.364, 8.308, 6.154], [7.524, 5.556, 11.148], [2.105, 6.207, 7.725], [10.537, 4.696, 12.188], [8.967, 1.576, 5.888], [8.677, 1.155, 16.022], [4.511, 8.769, 7.43], [5.447, 8.684, 9.845], [7.072, 8.589, 7.737], [4.584, 9.181, 5.836], [6.012, 2.392, 9.721], [2.153, 0.675, 12.191], [1.116, 0.447, 8.186], [4.955, 1.645, 12.174], [8.209, 4.13, 6.578], [3.106, 8.949, 5.158], [5.039, 0.825, 15.27], [1.989, 5.125, 10.472], [7.773, 4.141, 10.351], [7.66, 5.236, 12.726], [8.014, 2.541, 6.81], [8.266, 6.064, 8.478], [8.599, 10.311, 15.111], [0.682, 6.831, 7.353], [0.907, 7.991, 6.275], [10.193, 0.587, 12.058], [4.782, 2.432, 10.744], [1.533, 2.036, 8.171], [8.812, 1.342, 12.54], [8.243, 2.182, 8.382], [10.24, 4.775, 9.539], [2.145, 10.183, 7.193], [6.48, 2.259, 6.402], [1.044, 1.069, 11.137], [10.131, 0.107, 7.623], [10.202, 5.732, 6.697], [1.169, 7.891, 12.507], [7.892, 6.78, 5.984], [8.597, 5.654, 6.928], [3.987, 2.076, 7.211], [8.492, 9.428, 5.746], [8.801, 6.573, 10.863], [1.945, 1.385, 16.281], [3.91, 6.503, 9.395], [8.087, 1.668, 11.119], [5.31, 1.259, 6.843], [0.48, 10.253, 5.187], [3.499, 1.996, 9.874], [3.064, 2.584, 8.41], [1.085, 0.148, 9.785], [4.11, 7.417, 11.789], [2.675, 5.5, 9.044], [4.912, 7.229, 10.416], [0.646, 4.248, 10.779], [0.813, 2.972, 19.961], [3.078, 8.754, 13.955], [2.665, 9.544, 22.001], [9.78, 8.322, 17.977], [7.933, 9.646, 18.497], [0.842, 8.202, 20.004], [9.663, 9.544, 22.0], [5.103, 2.737, 15.726], [2.701, 7.224, 19.758], [4.415, 9.217, 23.814], [6.305, 8.25, 18.13], [2.733, 8.906, 18.498], [0.949, 0.417, 20.181], [2.66, 1.571, 21.8], [0.998, 4.496, 18.379], [0.855, 5.7, 20.103], [4.466, 5.724, 20.158], [6.164, 4.292, 22.0], [7.876, 2.94, 19.45], [9.665, 4.295, 22.003], [6.304, 6.91, 19.722], [8.011, 8.222, 19.925], [4.413, 1.524, 23.754], [0.913, 6.777, 23.764], [4.415, 10.656, 22.283], [5.904, 2.98, 17.686], [7.914, 6.775, 23.759], [2.665, 4.295, 21.998], [9.94, 2.928, 17.89], [7.875, 0.467, 20.148], [9.63, 0.318, 18.34], [6.106, 1.782, 19.557], [0.916, 3.966, 23.813], [2.702, 5.919, 18.302], [6.164, 8.071, 23.39], [0.913, 10.658, 22.284], [7.891, 4.371, 17.996], [7.912, 3.966, 23.815], [4.505, 2.953, 19.91], [0.913, 9.219, 23.813], [9.662, 1.572, 21.803], [4.245, 0.401, 19.913], [4.367, 4.512, 18.456], [9.822, 5.618, 14.642], [6.236, 5.505, 18.256], [9.654, 1.815, 19.696], [9.665, 6.966, 19.675], [9.663, 8.072, 23.39], [9.665, 6.823, 21.806], [4.415, 6.775, 23.762], [6.163, 2.82, 23.389], [6.161, 1.57, 21.803], [0.913, 1.525, 23.756], [2.597, 1.887, 19.701], [7.912, 9.217, 23.814], [8.133, 0.257, 13.607], [6.162, 6.818, 21.806], [2.638, 5.917, 14.234], [9.664, 2.82, 23.389], [2.663, 8.072, 23.394], [11.025, 2.039, 15.742], [7.986, 5.66, 20.133], [0.914, 5.41, 22.291], [6.165, 9.542, 21.998], [4.415, 5.409, 22.288], [7.914, 1.524, 23.76], [0.84, 9.647, 18.601], [7.914, 5.407, 22.288], [2.662, 6.823, 21.809], [2.664, 2.82, 23.386], [7.915, 10.658, 22.286], [4.414, 3.966, 23.814], [2.727, 7.262, 12.949], [3.651, 3.358, 14.004], [7.69, 9.409, 16.197], [9.449, 7.177, 15.943], [4.624, 9.441, 18.578], [2.74, 4.526, 15.32], [4.739, 3.904, 11.549], [6.198, 6.296, 10.69], [5.666, 8.65, 14.533], [1.287, 4.663, 16.404], [6.092, 3.219, 14.065], [1.165, 9.817, 13.525], [9.203, 4.541, 13.408], [9.566, 5.648, 18.029], [6.286, 8.1, 16.097], [9.132, 2.65, 13.434], [8.449, 3.688, 16.155], [4.489, 8.975, 16.705], [2.269, 10.553, 15.444], [4.215, 9.742, 15.055], [4.604, 8.197, 19.933], [6.144, 0.219, 18.275], [2.668, 3.393, 18.406]]}, "run_times": ["melt and quench of 2 cells with the learned potential PET-MAD, 64 runs (167 atoms): 3,027 to 7,310 s each on 4 vCPUs (AMD EPYC, Intel Xeon).", "r²SCAN relaxation, 128 runs (167 atoms): 113 to 884 s each on 16 vCPUs (AMD EPYC, Intel Xeon).", "HSE06 single point, 4 runs (167 atoms): 478 to 940 s each on 16 vCPUs (AMD EPYC, Intel Xeon)."]}